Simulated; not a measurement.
{"formula": "C6H8AgN3O2", "space_group": "P2_1", "property": "Seebeck coefficient against doping and temperature", "of": {"carriers": "electrons"}, "method": {"name": "Boltzmann equation at a constant relaxation time, on r²SCAN's bands with spin–orbit coupling and without rVV10", "program": "The DFT code and BoltzTraP2 26.3.1", "known_error": "In our only tests with gaps over 1 eV in r²SCAN, on three oxides and TiCoSb, whose gaps reach 2.2 eV, it fell short of all 14 measured coefficients, typically by a third. Our checks add no k-points between the lines that a note describes, so a value can occasionally be off by several times what they show, above all where many bands cross near an edge, as in a supercell."}, "notes": ["Each mass is that of one parabolic band with as many electrons and the same conductivity or Seebeck coefficient.", "While one sign of carrier conducts, the coefficient depends on how the relaxation time changes with energy, and not on its length. The second set of values has scattering in proportion to the density of states, which in doped crystals missed measurements by more, nearly always falling short, and sometimes had the wrong sign.", "The highest power factor is sought among the dopings of 10¹⁷ to 10²¹ per cm³ that give the coefficient the carriers' own sign, and leave the Fermi level within 0.5 eV of the gap.", "Doping only moves the Fermi level in the static crystal's bands, which is crude at 10²¹ per cm³. Phonon drag and polarons are left out, and whether the crystal can be so doped or so heated isn't calculated.", "The remaining notes are on the crystal's structure and ground state.", "r²SCAN+rVV10 puts Cu's and Ag's filled d levels too high, so such a compound's gap is typically 0.6 to 1.1 eV too narrow, and can close."], "caution": "Some of these results are doubtful; see the notes after them.", "structure": {"cell": {"a": 5.697, "b": 7.334, "c": 9.015, "beta": 104.24}, "sites": [["Ag", "2a", -0.009, 0.0005, 0.2884], ["C", "2a", 0.1663, 0.4404, 0.4079], ["C", "2a", 0.4421, 0.3498, 0.6074], ["C", "2a", 0.4075, 0.9657, 0.119], ["C", "2a", 0.4376, 0.906, 0.9613], ["C", "2a", 0.4614, 0.8011, 0.2286], ["C", "2a", 0.5347, 0.3298, 0.4814], ["O", "2a", 0.2519, 0.8697, 0.8593], ["O", "2a", 0.346, 0.395, 0.0518], ["N", "2a", 0.1635, 0.0396, 0.108], ["N", "2a", 0.211, 0.4205, 0.5586], ["N", "2a", 0.3583, 0.387, 0.3577], ["H", "2a", -0.0015, 0.4862, 0.3331], ["H", "2a", 0.0474, 0.9768, 0.0178], ["H", "2a", 0.1661, 0.1741, 0.0793], ["H", "2a", 0.3672, 0.387, 0.2433], ["H", "2a", 0.2967, 0.7196, 0.213], ["H", "2a", 0.2957, 0.7761, 0.5318], ["H", "2a", 0.4032, 0.215, 0.805], ["H", "2a", 0.4606, 0.5737, 0.839]], "relaxed_in": "r²SCAN+rVV10", "starting_structure": "a measured one from the Crystallography Open Database"}, "values": {"net_doping_per_cm3": [1e+18, 1e+19, 1e+20, 1e+21], "seebeck_coefficient_microvolt_per_K": {"300 K": [-657, -458, -261, -76], "600 K": [-715, -517, -318, -123], "900 K": [-745, -546, -348, -149]}, "seebeck_coefficient_with_scattering_by_density_of_states_microvolt_per_K": {"300 K": [-642, -444, -246, -58], "600 K": [-699, -501, -303, -110], "900 K": [-733, -535, -337, -141]}, "seebeck_coefficient_by_axis_microvolt_per_K": {"best conducting": {"300 K": [-661, -462, -265, -84], "600 K": [-726, -527, -329, -136], "900 K": [-757, -559, -360, -162]}, "second": {"300 K": [-651, -452, -254, -59], "600 K": [-693, -495, -296, -89], "900 K": [-715, -516, -317, -110]}, "third": {"300 K": [-646, -448, -250, -72], "600 K": [-700, -501, -303, -102], "900 K": [-726, -528, -329, -126]}}, "conductivity_over_relaxation_time_1e18_per_ohm_m_s": {"300 K": [0.0081, 0.081, 0.8, 7.0], "600 K": [0.0069, 0.069, 0.68, 6.0], "900 K": [0.0059, 0.059, 0.59, 5.2]}, "conductivity_over_relaxation_time_by_axis_1e18_per_ohm_m_s": {"best conducting": {"300 K": [0.015, 0.15, 1.5, 14], "600 K": [0.014, 0.14, 1.4, 13], "900 K": [0.013, 0.12, 1.2, 12]}, "second": {"300 K": [0.0078, 0.078, 0.77, 6.2], "600 K": [0.006, 0.06, 0.59, 4.6], "900 K": [0.0045, 0.045, 0.44, 3.5]}, "third": {"300 K": [0.0012, 0.012, 0.11, 0.88], "600 K": [0.0009, 0.009, 0.088, 0.73], "900 K": [0.00071, 0.0071, 0.069, 0.57]}}, "fermi_level_above_the_conduction_band_bottom_eV": {"300 K": [-0.14, -0.08, -0.02, 0.08], "600 K": [-0.33, -0.21, -0.09, 0.07], "900 K": [-0.53, -0.35, -0.17, 0.04]}, "conductivity_mass_in_electron_masses": {"300 K": [3.5, 3.5, 3.5, 4.1], "600 K": [4.1, 4.1, 4.1, 4.7], "900 K": [4.8, 4.8, 4.8, 5.4]}, "seebeck_mass_in_electron_masses": {"300 K": [3.5, 3.5, 3.4, 2.6], "600 K": [2.8, 2.8, 2.7, 2.3], "900 K": [2.3, 2.3, 2.3, 2.0]}, "highest_power_factor_over_relaxation_time_1e10_W_per_m_K2_s": {"300 K": 6.6, "600 K": 11, "900 K": 12}, "doping_at_that_power_factor_per_cm3": {"300 K": 3e+20, "600 K": 5e+20, "900 K": 6e+20}, "seebeck_coefficient_at_that_power_factor_microvolt_per_K": {"300 K": -173, "600 K": -180, "900 K": -189}, "gap_of_these_bands_eV": 4.22}, "ground_state": {"method": "r²SCAN+rVV10", "program": "dft", "energy_above_hull_meV_per_atom": 181, "magnetic_order": "none"}, "notes_on_the_results": {"notes": ["The bands have a gap of 4.22 eV, against a gap of 4.24 eV without spin–orbit coupling.", "Within 0.3 eV of their bottom, the conduction bands have minima at Γ (one valley).", "The sums count the calculated bands' states within 1.2 eV of the band edges, with BoltzTraP2's limit on the Fermi function's argument (fd._FD_XMAX) set to 60. For the second set, our script finds the mean squared velocity at each energy in bins of 0.005 meV, on up to eight randomly shifted k-meshes.", "BoltzTraP2 interpolated the bands from 1,151 k-points that symmetry leaves distinct, and misses further points near the edges by about 1 meV. The crystal's lattice planes lie up to 8.7 Å apart, so each k-point near a band edge was put on a line of 16 across the zone, at right angles to those planes. As a check, the sums were repeated with lines of half as many, and with a Fourier series that is smoother from one line to the next, each time with other random shifts. That changes the given tables of Seebeck coefficients and conductivities by 1% or less, with a coefficient's size taken as at least 86 μV/K and at most 500.", "The values without an axis are for grains of all orientations side by side. In so low a symmetry the axes are the conductivity's principal ones, which are found anew at each doping and temperature. It can conduct under 5% as well along the third as it does at best, so the coefficient there is of little use.", "The remaining notes are on the crystal's structure and ground state.", "Its volume ends 5% smaller than in the measured structure from which it began. The calculation leaves out thermal and zero-point expansion."]}, "run_times": {"this_property": ["r²SCAN single point (40 atoms, 30 k-points): 13 s on 4 vCPUs (AMD EPYC).", "r²SCAN single point (40 atoms, 120 k-points): 19 s on 16 vCPUs (AMD EPYC).", "r²SCAN single point with band energies, 3 runs (40 atoms, 30 k-points): from 10 s (bands at 8 k-points) to 27 s (bands at 76 k-points) on 16 vCPUs (AMD EPYC), summing to 48 s.", "r²SCAN+SOC single point with band energies, 2 runs (40 atoms, 30 k-points): 73 s (bands at 40 k-points) and 93 s (bands at 94 k-points) on 16 vCPUs.", "r²SCAN+SOC single point with band energies, 5 runs (40 atoms, 30 k-points): from 6.5 min to 12 min (both of those: bands at 212 k-points) on 16 vCPUs (Intel Xeon), summing to 42 min.", "BoltzTraP2, band interpolation and Boltzmann transport, 3 runs (40 atoms, 28 bands): from 24 s (579 irreducible k-points) to 45 s (1,151 irreducible k-points) on 4 vCPUs, summing to 1.8 min.", "BoltzTraP2, band interpolation and search for valleys (40 atoms, 28 bands, 98 irreducible k-points): 2 s on 4 vCPUs (AMD EPYC).", "Together these used 12 vCPU-hours."]}}